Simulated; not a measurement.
{"formula": "MnTe", "space_group": "P2_1/m", "property": "magnetic ordering temperature, exchange couplings and magnons", "method": {"name": "r²SCAN linear response, with a classical Monte Carlo", "program": "The DFT code and UppASD 6.0.2"}, "notes": ["The spins are turned slightly, with all the electrons free to relax, and the energy is mapped on E = −Σ J e·e over pairs of unit vectors, so a positive J favours parallel spins.", "The magnons are from linear spin-wave theory without anisotropy.", "The Curie–Weiss temperature is much rougher than an ordering temperature, and can have the wrong sign where couplings compete.", "A coupling's neighbours are the number of such pairs that an atom of its first site has, on average.", "With the same couplings, quantum spins S would have mean-field and Curie–Weiss temperatures (S + 1)/S times as large as these classical ones.", "An element's sites are numbered as they come in the structure.", "The values leave out spin–orbit coupling.", "The remaining notes are on the crystal's structure and ground state.", "Without a U, the gap in r²SCAN+rVV10 of a compound with moments on an open d shell can be several times too narrow.", "r²SCAN+rVV10 can choose the wrong magnetic order, or give one to a crystal that really has none."], "caution": "Some of these results are doubtful; see the notes after them.", "structure": {"cell": {"a": 7.57, "b": 4.152, "c": 10.731, "beta": 100.41}, "sites": [["Mn", "2e", 0.0574, 0.25, 0.4139], ["Mn", "2e", 0.1959, 0.25, 0.7266], ["Mn", "2e", 0.6091, 0.25, 0.0822], ["Te", "2e", 0.5564, 0.25, 0.8256], ["Te", "2e", 0.7346, 0.25, 0.4822], ["Te", "2e", 0.968, 0.25, 0.1617]], "relaxed_in": "r²SCAN+rVV10", "starting_structure": "a calculated one from the Alexandria database"}, "values": {"neel_temperature_K": 256, "mean_field_temperature_K": 829, "curie_weiss_temperature_K": -1550, "model_keeps_the_order": true, "magnon_bandwidth_meV": 95, "fastest_magnon_speed_km_per_s": 24, "slowest_magnon_speed_km_per_s": 4.7, "mean_spins_with_what_they_induce_μB": {"Mn1": 4.59, "Mn2": 4.66, "Mn3": 4.65}, "chief_couplings": [{"pair": "Mn1–Mn1", "distance_Å": 3.01, "neighbours": 2, "spins": "opposed", "J_meV": -90.7}, {"pair": "Mn1–Mn1", "distance_Å": 4.15, "neighbours": 2, "spins": "parallel", "J_meV": -23.5}, {"pair": "Mn3–Mn3", "distance_Å": 3.02, "neighbours": 2, "spins": "opposed", "J_meV": -88.3}, {"pair": "Mn3–Mn3", "distance_Å": 4.15, "neighbours": 2, "spins": "parallel", "J_meV": -33.1}, {"pair": "Mn1–Mn2", "distance_Å": 3.03, "neighbours": 2, "spins": "opposed", "J_meV": -63.1}, {"pair": "Mn1–Mn2", "distance_Å": 3.33, "neighbours": 1, "spins": "parallel", "J_meV": -21.2}, {"pair": "Mn2–Mn3", "distance_Å": 3.1, "neighbours": 2, "spins": "opposed", "J_meV": -77.3}, {"pair": "Mn2–Mn3", "distance_Å": 4.48, "neighbours": 1, "spins": "parallel", "J_meV": -19.9}, {"pair": "Mn1–Mn3", "distance_Å": 4.45, "neighbours": 1, "spins": "parallel", "J_meV": -28.8}, {"pair": "Mn1–Mn3", "distance_Å": 8.3, "neighbours": 2, "spins": "opposed", "J_meV": -0.5}]}, "measured": ["Measured on MnTe (hexagonal, P63/mmc): Curie-Weiss temperature -690 K (polycrystal, magnetic susceptibility).", "Measured on MnTe (phase not stated): Curie-Weiss temperature -690 K (hexagonal layer magnetic ion lattice).", "Measured on MnTe (phase not stated): Néel temperature 307 K (hexagonal layer magnetic ion lattice).", "Measured on MnTe (phase not stated): Néel temperature 307 K (hexagonal layered magnetic-ion lattice).", "Measured on MnTe (phase not stated): Néel temperature 307 K (hexagonal layers of Mn ions)."], "ground_state": {"method": "r²SCAN+rVV10", "program": "dft", "energy_above_hull_meV_per_atom": 62, "magnetic_order": "antiferromagnetic"}, "notes_on_the_results": {"notes": ["In this calculation it is an insulator.", "All of one atom's couplings add up to: Mn1 +201, Mn2 +215, Mn3 +223 meV. In such a sum each counts as positive where it favours this order. The model fades them out between 7 and 14 Å, and each sum is of the faded ones, though the chief couplings are given whole. In the model, parallel spins lie 307 meV per spin above this order, with the structure held.", "In the model this order is stable against every small turn, so no spiral, canting or other order lies lower.", "In one direction its order has next to no stiffness, since its layers or chains are hardly coupled or since couplings cancel, and a lone layer or chain of such spins never quite orders. So the Monte Carlo's figure is only an estimate: the temperature at which the order spreads across the finite sample that was simulated, or across one of its layers. Whether and where the real crystal orders would depend on its anisotropy and on quantum fluctuations, which are left out. Couplings that oppose this order cancel 33% of those that favour it. The Monte Carlo's figure is sensitive to errors in that share.", "The response is on a k-mesh of 80 points, with a smearing of 0.05 eV.", "For Cr, Mn, Fe and Ni, r²SCAN's couplings are usually too strong (judging by Alaei et al., arXiv:2504.15764). Classical spins order too low, which partly hides that in the temperature.", "The remaining notes are on the crystal's structure and ground state.", "The crystal lies 62 meV per atom above another structure of this formula, one from our own calculations in space group P4/nmm.", "Another structure of this formula, a measured one (COD 1537607) in space group P6_3/mmc, lies 50 meV per atom below the crystal."]}, "run_times": {"this_property": ["r²SCAN single point (12 atoms, 48 k-points, spin-polarised, light settings): 37 s on 4 vCPUs (Intel Xeon).", "r²SCAN single point with exchange couplings (12 atoms, 80 k-points, spin-polarised): 3.7 min on 16 vCPUs (Intel Xeon).", "UppASD, classical Heisenberg Monte Carlo temperature scan with the model's ground state and spin waves (6 spins and 596 couplings per cell, supercells of some thousands of spins): 5.1 min on 2 vCPUs (AMD EPYC).", "Together these used 72 vCPU-minutes."]}}